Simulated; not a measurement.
{"step": "AlHCl* → AlCl* + H*", "face": "Cu(111)", "about": "Part of a network of reactions for the thermal atomic layer deposition of Cu on itself. The slab was cut from the crystal at rev-vdW-DF2's lattice (a = 3.608 Å), and is 6.2 Å thick, with its lowest 50% of atoms held. In rev-vdW-DF2's tests of this slab with Cl, CO and an adatom, a finer k-mesh than the energies' moved an energy of adsorption by up to 0.02 eV (1.4%), a wider cell (where the site was the same) by 0.03 eV (2.2%), and more held layers by 0.04 eV (3.0%), where the percentages are of those energies' mean size.", "method": "Plane-wave PAW DFT in our DFT code. rev-vdW-DF2 made the structures and vibrations, from starts that learned potentials proposed, and r²SCAN+rVV10, optB88-vdW and RPBE are single points on those structures. optB88-vdW is close kin to rev-vdW-DF2, so their agreement shows little, and RPBE has no dispersion, so it binds large fragments too weakly. A star marks what is adsorbed. Each fragment is alone in its cell on a clean face, where a film that grows is crowded and rough. Energies are electronic, with no zero-point energy unless they say so. The slab is Cu64, with its lowest 32 atoms held, in a cell of 0.90 nm² by 22.5 Å, with a dipole correction. Its k-mesh is 2×2 shifted for structures and 4×4 shifted for energies, which are extrapolated from a Gaussian smearing of 0.2 eV. Each energy had a search for lower electronic states. rev-vdW-DF2's also tested for a magnet, and the other methods have spin only where it found one. Wavenumbers are with the slab held still, so by the reduced mass the stretch of a bond to one of its atoms is too low, by up to about half where that atom is much the lighter. Reactants and products are each at their lowest found, and apart, from runs that aren't among those timed here. Atoms count as bonded within 1.22 times the sum of their covalent radii plus 0.1 Å, and hollows of different stacking aren't told apart.", "search": "The learned potential PET-MAD began 18 scans and 40 guesses with the bonds half made, and refined the lowest, which it also tried at 24 other places. Another learned potential climbed from 32 copies of the lowest tops. DFT tried 2 of the lowest paths, and a lower one may exist. Moves between sites and conformers are taken to be faster than the step. One calculator jumped between all these structures, which is the likely cause of any warning on its trajectory's energy.", "known_errors": ["Against 15 barriers of small molecules on Ru, Rh, Ir and NiAl, derived from measurements (three are those of functionals that match molecular beams, one of them RPBE), the mean absolute error was 0.41 eV (46% of the mean size) in rev-vdW-DF2, 0.50 (55%) in r²SCAN+rVV10, 0.35 (39%) in optB88-vdW and 0.16 (18%) in RPBE. On average rev-vdW-DF2 put the 7 from the gas 0.56 eV (77%) too low, the 5 splittings on the surface 0.29 eV (31%) too low and the 3 recombinations 0.28 eV (22%) too high. In rev-vdW-DF2, 29 differences between them of over 0.2 eV (0.87 on average) were 58% off, and 86% had the right sign. So rev-vdW-DF2 missed our pass mark (0.2 eV and 25%, with differences under 50% off and 85% right in sign). RPBE met it. Trends between faces are barely tested. No measured case had a halogen, a precursor or a large ligand, or was on Mo or a silicide.", "In all 26 whole reactions that were checked against tabulated enthalpies (of metal halides, carbonyls and RuO₄), all four methods put the way from the gaseous precursor to the film too far uphill, by a mean 1.6 to 1.9 eV a molecule (47% to 57% of the mean size). Their spread doesn't show this error, and how it's shared among the steps is unknown.", "A random 162 steps were searched again on PET-MAD alone, about three times as hard and from another seed. In rev-vdW-DF2 its top was over 0.1 eV lower (about 14% of a typical barrier) in 24, and that much higher in 11. Only 10 of the lower ones were converged saddles that lead to the products, and those were at most 0.5 eV lower.", "As a test of the program alone, VASP made r²SCAN+rVV10 single points on the same structures for 1099 steps of smaller fragments without spin. Its barriers differed from our DFT code's by a mean 0.004 eV (0.6% of their mean size), and by at most 0.03."], "outcome": "The top is a saddle that was converged on DFT's forces, with a negative curvature along its mode. DFT relaxations from its two sides gave the structures before and after it. Those could stop at 0.05 eV/Å, so either may be a shelf and no true minimum.", "top_above_the_reactants_eV": {"rev-vdW-DF2": 0.05, "r²SCAN+rVV10": 0.05, "optB88-vdW": 0.06, "RPBE": 0.04, "range": "0.02 eV, of values near zero (0.01 eV without RPBE)"}, "reaction_energy_eV": {"rev-vdW-DF2": -0.25, "r²SCAN+rVV10": -0.26, "optB88-vdW": -0.22, "RPBE": -0.27, "range": "0.05 eV, 20% of their mean size (0.04 eV without RPBE)", "signs": "agree"}, "rates": {"about": "By transition-state theory, at kT/h over the highest in free energy of the top and the two sides, with no tunnelling, diffusion or count of equivalent paths. Where two fragments meet, a constant is per site, and is to be multiplied by both coverages. The adsorbate's atoms vibrate harmonically on a rigid slab, with imaginary modes and those under 50 cm⁻¹ raised to that, which understates the entropy of what is loosely bound.", "°C": [200, 300, 400], "forward": {"rev-vdW-DF2_zero_point_change_to_the_top_eV": -0.04, "rev-vdW-DF2_prefactor_over_the_top_at_300_°C_per_s": "7.0e+12", "log10_rate_constant_per_s": {"rev-vdW-DF2": [12.8, 12.8, 12.9], "r²SCAN+rVV10": [12.7, 12.8, 12.8], "optB88-vdW": [12.6, 12.7, 12.7], "RPBE": [12.8, 12.8, 12.9], "range": [0.2, 0.1, 0.2], "range_without_RPBE": [0.2, 0.1, 0.2]}}, "backward": {"rev-vdW-DF2_zero_point_change_to_the_top_eV": -0.04, "rev-vdW-DF2_prefactor_over_the_top_at_300_°C_per_s": "8.6e+12", "log10_rate_constant_per_s": {"rev-vdW-DF2": [10.2, 10.7, 11.1], "r²SCAN+rVV10": [10.0, 10.6, 11.0], "optB88-vdW": [10.3, 10.8, 11.2], "RPBE": [10.0, 10.6, 11.0], "range": [0.3, 0.2, 0.2], "range_without_RPBE": [0.3, 0.2, 0.2]}}}, "in_rev-vdW-DF2": {"apart": {"AlHCl*": "Al to 3 Cu; H to 1 Cu", "AlCl*": "Al to 3 Cu", "H*": "H to 3 Cu"}, "along_the_path": {"before": {"eV_against_the_top_on_the_structures_mesh": -0.04, "parting_Al1–H3_Å": 1.82, "bonded": "Al to 3 Cu; H to 1 Cu"}, "top": {"eV_against_the_top_on_the_structures_mesh": 0.0, "parting_Al1–H3_Å": 1.93, "bonded": "Al to 3 Cu; H to 1 Cu"}, "after": {"eV_against_the_top_on_the_structures_mesh": -0.29, "parting_Al1–H3_Å": 4.04, "bonded": "Al to 3 Cu; H to 3 Cu"}}, "at_the_top": {"bonds_to_the_slab_Å": {"Al1–Cu(s)": [2.38, 2.42, 2.44], "H3–Cu(s)": [1.61]}, "own_bonds_Å": {"Al1–Cl2": 2.1, "Al1–H3": 1.93}, "bader_charge_e": 0.55, "bader_charges_e": {"Al1": 1.78, "Cl2": -0.8, "H3": -0.43}, "work_function_eV": {"clean": 5.02, "with_it": 5.31}, "d_band_centre_of_the_bonded_atoms_when_clean_eV": -2.44, "largest_move_of_a_slab_atom_Å": 0.09, "wavenumbers_cm-1": "223i 39 55 116 159 181 523 568 1407", "structure_Å": "Al1 0.00 0.00 1.87; Cl2 -0.12 0.06 3.97; H3 1.27 -1.40 1.46; Cu(s) -1.36 -0.62 -0.03; Cu(s) 1.34 -0.67 0.02; Cu(s) -0.01 1.59 0.02"}}, "run_times": ["a search for a fragment's poses with the learned potential PET-MAD (67 atoms): 190 s on 16 vCPUs (AMD EPYC).", "a search for a step's saddles with the learned potential PET-MAD (67 atoms): 450 s on 16 vCPUs (Intel Xeon).", "rev-vdW-DF2 search for a saddle and its ends in our DFT code, with the learned potential PET-MAD choosing the steps, 2 runs (67 atoms): 305 to 528 s each on 16 vCPUs (AMD EPYC, Intel Xeon).", "rev-vdW-DF2 relaxation of a slab in our DFT code (64 atoms): 33 s on 16 vCPUs (AMD EPYC).", "rev-vdW-DF2 single point on a slab in our DFT code, with a search for lower electronic states, 3 runs (64 to 67 atoms): 61 to 756 s each on 16 vCPUs (AMD EPYC, Intel Xeon).", "r²SCAN+rVV10 single point on a slab in our DFT code, with a search for lower electronic states, 2 runs (64 to 67 atoms): 156 to 169 s each on 16 vCPUs (AMD EPYC).", "optB88-vdW single point on a slab in our DFT code, with a search for lower electronic states, 2 runs (64 to 67 atoms): 51 to 68 s each on 16 vCPUs (AMD EPYC, Intel Xeon).", "RPBE single point on a slab in our DFT code, with a search for lower electronic states, 2 runs (64 to 67 atoms): 42 to 81 s each on 16 vCPUs (AMD EPYC).", "searches for saddles and their ends with a learned potential, and not DFT (67 atoms): 18 s on one shared H100.", "rev-vdW-DF2 force constants of an adsorbate by finite differences in our DFT code (67 atoms): 226 s on 16 vCPUs (AMD EPYC)."]}